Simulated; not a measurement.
{"formula": "MgHg3S4", "space_group": "P-43m", "property": "point defect", "of": {"defect": "Hg on S's site"}, "method": {"name": "HSE06 supercell at one k-point, with the atoms held where r²SCAN+rVV10 left them after a search in PBEsol, and corrected for its size", "program": "VASP 6.6.1, with our DFT code for the band gap and the permittivities, and pydefect 0.10.1 for the correction"}, "notes": ["Charges from +2 to −4 were calculated, in a supercell of 48 atoms whose images lie 10.1 Å apart. There, at one mean-value k-point, away from Γ, VASP relaxed 26 defect structures with PBEsol, and then, with r²SCAN+rVV10, the best at each charge that the defect held. A relaxation stops, often at its first step in the second functional, once it is predicted to gain under 4 meV more in the first or 8 meV in the second, and that gain is counted. One that runs out of steps may have up to 50 meV left. The size correction (after Kumagai and Oba) uses a static permittivity of 16.6.", "Only the nearest neighbours are listed, so longer bonds may be left out.", "A shallow level's depth isn't the hybrid's own, since the model takes its mass and permittivity from the study in r²SCAN.", "The remaining notes are on the crystal's structure and ground state.", "Without spin–orbit coupling, a narrow gap in r²SCAN+rVV10 of a compound of Sb, Te, Hg or Tl can be too wide as well as too narrow."], "caution": "Some of these results are doubtful; see the notes after them.", "values": {"host_band_gap_eV": 1.37, "stable_charges": [2, 1, 0], "transition_levels": [{"charges": "+2/+1", "above_valence_band_eV": 1.34, "below_conduction_band_eV": 0.02, "kind": "shallow donor"}, {"charges": "+1/0", "above_valence_band_eV": 1.37, "below_conduction_band_eV": 0.0, "kind": "shallow donor"}]}, "structure": {"cell": {"a": 5.83}, "sites": [["Mg", "1a", 0, 0, 0], ["Hg", "3c", 0, 0.5, 0.5], ["S", "4e", 0.2422, 0.2422, 0.2422]], "relaxed_in": "r²SCAN+rVV10", "starting_structure": "a calculated one from the Alexandria database"}, "ground_state": {"method": "r²SCAN+rVV10", "program": "our DFT code", "energy_above_hull_meV_per_atom": 54, "magnetic_order": "none"}, "notes_on_the_results": {"notes": ["VASP then ran HSE06 on three of the defect's structures and on the perfect cell, with the atoms held. Those are the states that were stable in r²SCAN or might become so, and the hybrid hasn't tested any other charge. The valence-band top is the perfect cell's highest level, moved by r²SCAN's step from its k-point to the true top, and the gap of 1.4 eV is HSE06's by our DFT code. These values leave out spin–orbit coupling, which narrows the ground state's gap by 0.03 eV.", "As the Fermi level rises through the gap, the defect's charge goes from +2 to +1, then 0. (+2/+1) is shallow: no deeper state of its electron was found, and a hydrogen-like model with a calculated band mass of 0.12 free-electron masses binds it by roughly 0.024 eV. (+1/0) is shallow: no deeper state of its electron was found, and a hydrogen-like model with a calculated band mass of 0.12 free-electron masses binds it by under 0.01 eV. No negative state was found to be stable in the gap.", "Counting from the valence-band top, the study from r²SCAN+rVV10's energies, in the same gap, has (+2/+1) shallow, about 0.024 eV from the conduction-band bottom by a hydrogen-like model; (+1/0) shallow, under 0.01 eV from the conduction-band bottom by a hydrogen-like model.", "At a charge of +2, it has 1 Mg at 3.01 Å and 3 Hg at 3.07 to 3.11 Å, where S had 1 Mg at 2.45 Å and 3 Hg at 2.55 Å.", "At a charge of −4 at least one starting structure didn't settle, or rearranged the whole cell, and is left out."], "on_the_method": {"known_error": "This sort of defect wasn't checked systematically, but donors' levels deeper than 0.1 eV were 0.3 eV from measured ones on average, and anion vacancies' 0.5 eV."}}, "run_times": {"this_property": ["Our DFT code, r²SCAN single point, 2 runs (8 atoms): 7 s (54 k-points) and 13 s (256 k-points) on 4 vCPUs (Intel Xeon).", "Our DFT code, r²SCAN single point with band energies, 2 runs (8 atoms, 108 k-points): 5 s (bands at 3 k-points) and 9 s (bands at 51 k-points) on 4 vCPUs.", "Our DFT code, HSE06 single point (8 atoms, 5×5×5 k-mesh): 22 s on 16 vCPUs (AMD EPYC).", "Our DFT code, r²SCAN single point with band energies (8 atoms, 5×5×5 k-mesh, bands at 4 k-points): 6 s on 4 vCPUs (AMD EPYC).", "Our DFT code, r²SCAN DFPT Γ-point phonons, permittivity and Born charges with their ground state (8 atoms, 108 k-points, 9×9×9 k-mesh for the density and further k-points of its own for the field's response): 50 s on 16 vCPUs (AMD EPYC).", "pydefect, finite-size charge corrections, 34 runs: 2 to 4 s each on 4 vCPUs, summing to 88 s.", "Its runs, timed or not, include those on the perfect crystal, and the semilocal search for the defect's structures."]}}